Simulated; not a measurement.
{"formula": "YCu2Cl6", "space_group": "P-1", "property": "magnetic ground state among collinear orders", "method": {"name": "r²SCAN+U+rVV10 (U = 3 eV on Cu)", "program": "dft", "known_error": "It can choose the wrong order, or give one to a crystal that really has none, and on three antiferromagnets of divalent Cu in our tests, r²SCAN with a U made the strongest coupling 1.3 to 1.9 times the measured one. Its competing phases and elements may have used any of our builds. Put on one zero, their energies agreed within 0.13 meV per atom in nine of ten, but about one magnetic run in fifty ended in another state."}, "notes": ["The moments are spins alone, and a site's is that within a sphere whose radius is about 0.4 of its atom's shortest bond.", "A label such as Cu2 counts that element's sites, in the structure's order.", "In our tests on five chlorides and bromides, the gap in r²SCAN with a U was up to 1.5 eV too narrow.", "With a U, an order of the d orbitals can distort a crystal far more than it really does."], "caution": "Some of these results are doubtful; see the notes after them.", "structure": {"cell": {"a": 6.247, "b": 8.451, "c": 8.586, "alpha": 89, "beta": 78.5, "gamma": 80.21}, "sites": [["Y", "2i", 0.2349, 0.397, 0.1082], ["Cu", "2i", 0.2612, 0.9072, 0.2572], ["Cu", "2i", 0.287, 0.1294, 0.4603], ["Cl", "2i", 0.0747, 0.7886, 0.4608], ["Cl", "2i", 0.1347, 0.1145, 0.1092], ["Cl", "2i", 0.1609, 0.4381, 0.8104], ["Cl", "2i", 0.3523, 0.6958, 0.056], ["Cl", "2i", 0.3671, 0.3771, 0.3763], ["Cl", "2i", 0.4089, 0.0222, 0.6921]], "relaxed_in": "r²SCAN+U+rVV10 (U = 3 eV on Cu)", "starting_structure": "a calculated one from the Alexandria database"}, "values": {"magnetic_order": "antiferromagnetic", "kind_of_order_is_decided_in_this_method": true, "net_moment_μB_per_formula_unit": 0.0, "site_moments_μB": {"Cu2": [0.49, -0.49], "Cu1": [0.06, -0.06], "Cl1": [0.06, -0.06], "Cl6": [0.1, -0.1], "Cl5": [0.05, -0.05]}, "list_of_orders": [{"order": "the ground state's order (spins opposed in none of the Cu2–Cu2 pairs at 3.32 Å, all at 4.44 Å, all at 6.64 Å and all at 8.04 Å)", "energy_meV_per_magnetic_atom": -3.8}, {"order": "spins opposed in none of the Cu2–Cu2 pairs at 3.32 Å, all at 4.44 Å, all at 6.64 Å and none at 8.04 Å", "energy_meV_per_magnetic_atom": -3.8}, {"order": "spins opposed in none of the Cu2–Cu2 pairs at 3.32 Å, none at 4.44 Å, all at 6.64 Å and all at 8.04 Å", "energy_meV_per_magnetic_atom": -0.3}, {"order": "parallel spins", "energy_meV_per_magnetic_atom": 0}, {"order": "spins opposed in all of the Cu2–Cu2 pairs at 3.32 Å, all at 4.44 Å, all at 6.64 Å and all at 8.04 Å", "energy_meV_per_magnetic_atom": 0.5}]}, "ground_state": {"method": "r²SCAN+U+rVV10", "program": "dft", "energy_above_hull_meV_per_atom": 62}, "notes_on_the_results": {"notes": ["By their coarse meshes of k-points, the list's energies can be several meV off.", "The crystal's relaxation began in space group C2/c with 18 atoms in the primitive cell, and didn't keep that symmetry.", "Spins are parallel out to 3.32 Å, and opposed in all of the Cu2–Cu2 pairs at 4.44 Å and in all at 6.25 Å. The spins form (101) layers 2.8 Å apart, two up and two down.", "This is the lowest state found from 35 collinear starts. The list's distances and energies, per magnetic atom, are from rougher runs with fewer k-points, on one structure close to the final one. With the two compared states relaxed and with the full k-points, this state lies 2.5 meV per magnetic atom below parallel spins. The list leaves out further states. The atoms that count as magnetic here are half of the Cu.", "The electrons with a U may settle in several states, and this is the lowest that a search found in this cell. The orbitals with a U have less symmetry than the starting structure, and the atoms were free to follow."]}}